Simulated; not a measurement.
{"formula": "Ti5Rh", "space_group": "P4/mmm", "property": "relaxed structure and formation energy", "method": {"name": "r²SCAN", "program": "dft", "known_error": "On alloys and other crystals with few anions or none in our tests, it missed measured formation enthalpies by 0.05 eV per atom and volumes by 1.5% on average. Its competing phases and elements may have used any of our builds. Put on one zero, their energies agreed within 0.13 meV per atom in nine of ten, but about one magnetic run in fifty ended in another state."}, "notes": ["A learned potential took the relaxation's first steps, and DFT finished it. No distortion of lower symmetry was looked for, except any that an order of spins or orbitals brings, so the crystal may be unstable against one.", "The hull is built from a list of measured and predicted phases of these elements, in the same method. Most of those were relaxed by a learned potential and then loosely by DFT, which in a few left the potential's cell as it was.", "In our tests the cohesive energies of 22 transition metals missed by 0.4 eV per atom on average, and a compound carries its elements' errors in proportion.", "The states at the Fermi level are averaged over about 0.1 eV.", "A label such as Ti1 counts that element's sites, in the structure's order.", "The formation energy is relative to ω-Ti (lower in r²SCAN than its usual form) and fcc Rh.", "Our list of phases has no other structure of this formula, so none was compared.", "r²SCAN can give a metal moments that are too large, or that the real one lacks, and can choose the wrong order."], "values": {"formation_energy_eV_per_atom": -0.284, "energy_above_hull_meV_per_atom": 50, "cohesive_energy_eV_per_atom": 5.09, "band_gap_eV": 0.0, "states_at_fermi_level_per_eV_per_atom": 0.78, "unenhanced_sommerfeld_coefficient_mJ_per_K2_per_mol_of_atoms": 1.83, "density_g_per_cm3": 5.77, "volume_Å3_per_atom": 16.42, "magnetic_order": "antiferromagnetic", "kind_of_order_is_decided_in_this_method": true, "net_moment_μB_per_formula_unit": 0.0, "dimensions_of_bonding": 3, "is_polar": false, "nearest_neighbours_Å": {"Ti–Rh": 2.67, "Ti–Ti": 2.8}, "neighbours": {"Ti1": "12 Ti (8 at 2.90 and 4 at 3.04 Å) [cuboctahedron]", "Ti2": "4 Rh at 2.67 Å and 9 Ti (4 at 2.80, 4 at 3.04 and 1 at 3.17 Å)", "Ti3": "12 Ti (4 at 2.80, 4 at 2.90 and 4 at 3.04 Å)", "Rh": "8 Ti at 2.67 Å and 4 Rh at 3.04 Å"}, "lowest_mixture_of_other_formulas": [{"formula": "Ti2Rh", "space_group": "I4/mmm", "share_of_atoms": 0.5, "formation_energy_eV_per_atom": -0.667, "structure_is_from": "the Materials Project"}, {"formula": "Ti", "share_of_atoms": 0.5}], "energy_above_that_mixture_meV_per_atom": 50}, "structure": {"cell": {"a": 3.04, "c": 10.659}, "sites": [["Ti", "1a", 0, 0, 0], ["Ti", "2g", 0, 0, 0.3512], ["Ti", "2h", 0.5, 0.5, 0.1825], ["Rh", "1d", 0.5, 0.5, 0.5]], "relaxed_in": "r²SCAN", "before_relaxation": {"source": "a calculated one from the Alexandria database", "space_group": "P4/mmm", "cell": {"a": 3.05, "c": 10.572}, "sites": [["Ti", "1a", 0, 0, 0], ["Ti", "2g", 0, 0, 0.3489], ["Ti", "2h", 0.5, 0.5, 0.1798], ["Rh", "1d", 0.5, 0.5, 0.5]]}}, "notes_on_the_results": {"notes": ["The relaxed crystal is itself among the listed phases, one from Alexandria."]}, "run_times": {"relaxation_and_ground_state": ["The learned potential PET-MAD, first guess at the structure, which DFT may not use (6 atoms): 17 s on 4 vCPUs (AMD EPYC).", "r²SCAN single point, 20 runs: from 4 s (6 atoms, 324 k-points, light settings) to 53 s (12 atoms, 512 k-points, spin-polarised) on 4 vCPUs, summing to 5.4 min.", "r²SCAN relaxation, 3 runs: from 10 s (6 atoms, 392 k-points, 5 steps) to 52 s (12 atoms, 243 k-points, spin-polarised, 6 steps) on 4 vCPUs (Intel Xeon), summing to 74 s.", "r²SCAN single point with band energies (12 atoms, 512 k-points, bands at 127 k-points, spin-polarised): 44 s on 4 vCPUs (AMD EPYC 9R45).", "Together these used 31 vCPU-minutes."]}}